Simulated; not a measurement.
{"film": "amorphous AlN", "guest": "Ca", "charge": "+2", "method": "Plane-wave PAW DFT in our DFT code, at Γ, in fixed periodic cells with one added atom of the guest. Many starts were proposed by a learned potential, and r²SCAN found every structure here, with a cutoff of 330 eV, coarse grids and a held total spin. Energies are single points at those structures, with a free spin and the program's search for lower electronic states, in r²SCAN, r²SCAN+rVV10 and PBEsol at 570 eV, and in HSE06 and DD-PBE0 at 510 eV. (The cutoffs are smooth, and the program's warnings quote their upper ends, 10% higher.) Another method may prefer another site, spin or path than r²SCAN's. DD-PBE0 is PBE0 with 1/ε∞ of exact exchange, here 0.23. A full shell with a wide gap was tested for a magnetic state only in r²SCAN. There is no spin–orbit coupling, and no thermal or zero-point term. A cell's highest filled and lowest empty Kohn–Sham levels are given where they lie at the guest, shifted for its images, which can put them outside the gap.", "cells": "The film is modelled by 6 periodic cells, with no surface, which were chosen from 12 for a low energy and a wide gap. First the learned potential PET-MAD-S 1.6 quenched them from the melt at a median rate of about 100 K/ps, with springs to keep hot anions from pairing. r²SCAN, in an earlier build of our DFT code, then aged each by keeping whichever of over 100 local disturbances lowered it, and r²SCAN+rVV10 relaxed it to zero stress. This record uses 3 of them.", "check_against_measurements": "This film and charge haven't been checked. In the method's main check, which it missed, singly charged ions' barriers in SiO₂ and As₂Se₃ were about a quarter too low. Six looser comparisons were from 56% too low to 31% too high, and four disputed or doubtful measurements were missed by factors of 2 to 9.", "known_errors": "Cells' barriers scatter by a median 21% of their mean. A missed chain leaves a barrier too high, and a missed site too low. Searched twice as hard from another seed, 11 barriers under 2.8 eV moved by a mean of 7% (37% at worst). Higher ones are usually too high: 11 moved by a mean of 12% (39% at worst), mostly downwards. The RPA, at r²SCAN's structures, differed from 113 full shells' barriers by a mean of 4%, and VASP's r²SCAN from 14 barriers by 1%. In cells four times as large, 9 barriers at charge +1 moved by a mean of 1.4%, and 3 other saddles weren't found again. Real films have rarer and deeper traps, and other defects, than a few small cells do.", "film_alone": {"atoms_in_a_cell": {"Al": 54, "N": 54}, "density_g_per_cm3": 3.11, "r²SCAN_permittivity_at_Γ_as_a_median_of_three_cells": {"static": 9.71, "optical": 4.26}, "gap_at_Γ_eV": {"r²SCAN": 2.81, "r²SCAN+rVV10": 2.77, "PBEsol": 2.27, "HSE06": 3.54, "DD-PBE0": 4.12}}, "definitions": "A cell's barrier is the highest top on the lowest chain of hops found that takes the guest from its lowest site to a site at least 10 Å away, and counts from the lowest site. The search, in r²SCAN, pulled the guest from the low sites in many directions, ran elastic bands between some of them, converged the saddles that mattered, and relaxed to both sides of each. The other methods were run only at the first site and r²SCAN's one or two highest tops, so they can miss their own highest. It's that atom's own barrier, with no field and no other defect. The charge is the whole cell's, and the barrier has no correction for its images. The film's strain energy is that of its atoms as they stand, with the guest taken away, over the untouched film. Its lasting change compares the last site with the first, each emptied and relaxed. Two of the film's atoms count as bonded up to 0.33 Å over their covalent radii's sum, unless both are Si, Ge, B or P and they share two or more N, O or C neighbours. A bond is listed as broken or made only if their distance also changes by over 0.5 Å, and a metal's contacts with metals, Si or Ge aren't listed.", "this_charge's_mean_energy_over_the_stablest_at_mid-gap_eV": {"r²SCAN": 0.0, "HSE06": 0.0}, "mean_barrier_eV": {"r²SCAN": 3.53, "r²SCAN+rVV10": 3.56, "PBEsol": 3.4, "HSE06": 3.43, "DD-PBE0": 3.43}, "methods_spread_percent_of_r²SCAN's": 5, "methods_agree_on_the_cells'_order": true, "rates": {"about": "log₁₀ of the rate a second of such a move, from each method's mean barrier, with an assumed prefactor of 10¹³ a second, no field, and the film and the charge unchanged. An error of 0.2 eV is 1.5 powers of ten at 400 °C.", "100 °C": {"r²SCAN": -34.7, "r²SCAN+rVV10": -35.1, "PBEsol": -32.9, "HSE06": -33.3, "DD-PBE0": -33.3, "r²SCAN's_slowest_and_fastest_cells": [-41.4, -24.5]}, "400 °C": {"r²SCAN": -13.4, "r²SCAN+rVV10": -13.7, "PBEsol": -12.5, "HSE06": -12.7, "DD-PBE0": -12.7, "r²SCAN's_slowest_and_fastest_cells": [-17.2, -7.8]}}, "by_cell": {"cell 1": {"search": "8 paths that a learned potential proposed, 532 pulls and 37 bands met 102 sites and 46 converged saddles, in 13,621 force calls, of which the last 3,882 gained little or nothing.", "barrier_eV": {"r²SCAN": 2.77, "r²SCAN+rVV10": 2.77, "PBEsol": 2.44, "HSE06": 2.73, "DD-PBE0": 2.73}, "r²SCAN": {"lowest_site": {"film's_bonds_changed": {"broken": {"Al–N": 6}, "made": {"Al–N": 5}}, "neighbours_Å": "N 2.38, N 2.39, N 2.44, N 2.53, N 2.55, N 2.64, Al 2.70, Al 2.78", "guest's_Bader_charge_e": 1.49, "cell's_moment_μB": 0, "film's_strain_energy_eV": 3.48, "atoms_within_3.6_Å_of_the_guest_xyz": "N 1.38 -0.93 -1.70; N -2.23 0.25 -0.82; N -0.99 1.83 1.28; N 0.39 -0.77 2.38; N -0.68 -2.44 0.30; N 1.64 1.99 -0.59; Al 0.15 -2.35 -1.32; Al -1.13 0.43 2.50; Al 2.07 0.77 -1.98; Al -2.21 1.98 -0.22; Al 0.58 2.82 0.88; Al 0.49 -2.50 1.71; Al 1.94 0.33 2.64; N 3.13 -0.13 1.25; N -1.05 -1.89 -2.64; Al -2.37 -0.57 -2.41; Al -3.37 -0.63 0.30; Al 0.37 -0.82 -3.37; Al 3.02 1.67 0.68; N 1.83 2.16 2.09; N -2.75 -0.63 2.12"}, "highest_top": {"distance_from_the_lowest_site_Å": 2.0, "film's_bonds_changed_since_then": {"broken": {"Al–N": 4}, "made": {"Al–N": 6}}, "neighbours_Å": "N 2.19, N 2.29, N 2.42, Al 2.59, N 2.66, Al 2.71, N 2.73, N 2.89, N 2.99, N 3.06", "guest's_Bader_charge_e": 1.44, "cell's_moment_μB": 0, "film's_strain_energy_eV": 4.98, "atoms_within_3.6_Å_of_the_guest_xyz": "N -0.59 0.26 -2.09; N 1.53 0.84 1.48; N 0.37 -2.06 1.21; Al 1.94 -1.11 1.30; N -2.39 -1.13 0.26; Al -1.30 -1.54 1.81; N -1.30 0.25 2.38; Al -2.02 -0.95 -1.64; Al 0.32 1.91 -2.01; N 2.60 -1.20 -0.43; N -0.66 -2.34 -1.75; Al 0.35 -1.16 -2.80; N 0.09 3.02 -0.50; Al 0.21 1.41 2.71; Al 1.43 2.70 0.81; Al -2.83 0.79 1.21; N 2.16 1.62 -1.85; Al -0.08 -3.34 -0.14; Al 3.32 0.38 -1.00"}, "hops": [{"top_eV": 1.37, "neighbours_at_the_top_Å": "N 2.26, N 2.37, N 2.51, N 2.53, Al 2.65, N 2.69, Al 2.71, N 2.91, N 2.93", "next_site_eV": 0.14, "neighbours_there_Å": "N 2.33, N 2.41, N 2.47, N 2.47, N 2.53, N 2.54, N 2.58, Al 2.58, Al 2.73, Al 2.74, Al 2.81", "guest_moves_Å": 1.3, "film's_largest_move_Å": 1.4, "lesser_sites_passed": 3}, {"top_eV": 0.83, "neighbours_at_the_top_Å": "N 2.29, N 2.34, N 2.52, N 2.60, Al 2.64, N 2.67, N 2.77, N 3.07", "next_site_eV": 0.35, "neighbours_there_Å": "N 2.36, N 2.37, N 2.48, N 2.50, N 2.52, N 2.66, Al 2.77, Al 2.82", "guest_moves_Å": 1.3, "film's_largest_move_Å": 1.4, "lesser_sites_passed": 1}, {"top_eV": 2.77, "neighbours_at_the_top_Å": "N 2.19, N 2.29, N 2.42, Al 2.59, N 2.66, Al 2.71, N 2.73, N 2.89, N 2.99, N 3.06", "next_site_eV": 1.06, "neighbours_there_Å": "N 2.20, N 2.46, N 2.48, Al 2.53, N 2.53, Al 2.65, N 2.71, N 2.85, N 2.96", "guest_moves_Å": 5.1, "film's_largest_move_Å": 1.6, "lesser_sites_passed": 4}, {"top_eV": 2.1, "neighbours_at_the_top_Å": "N 2.16, N 2.22, N 2.25, N 2.44, N 2.81, N 2.94", "next_site_eV": 1.61, "neighbours_there_Å": "N 2.23, N 2.25, N 2.39, N 2.44, N 2.58, Al 2.72, Al 2.78, N 2.83", "guest_moves_Å": 2.1, "film's_largest_move_Å": 1.3, "lesser_sites_passed": 2}, {"top_eV": 2.66, "neighbours_at_the_top_Å": "N 2.25, N 2.35, N 2.39, N 2.40, N 2.42, Al 2.66, Al 2.67, Al 2.67, N 2.78", "next_site_eV": 1.13, "neighbours_there_Å": "N 2.18, Al 2.62, N 2.62, N 2.63, N 2.63, N 2.66, N 2.85, Al 2.88, N 2.92, Al 2.92", "guest_moves_Å": 3.1, "film's_largest_move_Å": 1.4, "lesser_sites_passed": 1}, {"top_eV": 1.58, "neighbours_at_the_top_Å": "N 2.17, N 2.29, N 2.60, N 2.63, Al 2.68, N 2.88, Al 3.00", "next_site_eV": 1.18, "neighbours_there_Å": "N 2.28, N 2.37, N 2.38, N 2.58, Al 2.67, Al 2.71, N 2.75", "guest_moves_Å": 2.2, "film's_largest_move_Å": 0.8}], "film's_bonds_changed_at_the_end": {"broken": {"Al–N": 6}, "made": {"Al–N": 8}}, "lasting_change_in_the_film_eV": -1.41}}, "cell 2": {"search": "5 paths that a learned potential proposed, 269 pulls and 12 bands met 98 sites and 28 converged saddles, in 8,365 force calls, of which the last 4,696 gained little or nothing.", "barrier_eV": {"r²SCAN": 3.78, "r²SCAN+rVV10": 3.88, "PBEsol": 3.77, "HSE06": 3.58, "DD-PBE0": 3.62}, "r²SCAN": {"lowest_site": {"film's_bonds_changed": {"broken": {"Al–N": 9}, "made": {"Al–N": 8}}, "neighbours_Å": "N 2.37, N 2.44, N 2.62, N 2.70, N 2.76, N 2.79, Al 2.79, N 3.01", "guest's_Bader_charge_e": 1.5, "cell's_moment_μB": 0, "film's_strain_energy_eV": 2.49, "atoms_within_3.6_Å_of_the_guest_xyz": "N 0.23 1.77 1.56; N 1.05 -2.03 0.84; N -0.57 0.99 -2.36; N -2.00 -1.79 0.33; N -2.40 1.31 0.40; N 1.67 -1.08 -1.95; Al -0.61 -2.64 -0.67; Al 2.09 1.35 1.64; N 2.98 0.21 0.32; Al 0.22 -0.77 -2.95; Al -1.08 2.79 0.74; Al 1.00 -1.32 2.66; Al -3.15 -0.37 -0.16; N -0.76 -0.71 3.00; Al -2.32 1.63 -1.56; Al 0.48 2.51 -1.99; Al 2.85 0.27 -1.57; Al -0.85 1.18 2.97; N -1.06 -2.05 -2.48; Al 3.03 -1.60 0.70; Al -1.90 -1.97 2.24; N 2.28 2.14 -1.76"}, "highest_top": {"distance_from_the_lowest_site_Å": 10.3, "film's_bonds_changed_since_then": {"broken": {"Al–N": 12}, "made": {"Al–N": 12}}, "neighbours_Å": "N 2.15, N 2.17, N 2.31, Al 2.65, N 2.66, N 3.03", "guest's_Bader_charge_e": 1.45, "cell's_moment_μB": 0, "film's_strain_energy_eV": 5.65, "atoms_within_3.6_Å_of_the_guest_xyz": "N -1.79 1.18 -0.06; N 1.84 0.58 1.00; N 0.87 -1.93 -0.92; Al 0.68 -2.38 0.96; N -0.88 -1.84 1.71; Al 0.52 -1.06 -2.67; Al -0.86 2.82 -0.25; N -0.97 0.12 -2.87; Al 1.17 0.89 2.67; Al -2.42 0.71 -1.74; Al -2.85 0.38 1.13; Al 2.14 2.34 0.84; N -0.52 1.66 2.88; Al 3.22 -0.59 1.09; N 0.61 3.36 0.69; N 2.22 -2.07 1.85; Al -2.44 -2.47 0.87"}, "hops": [{"top_eV": 0.63, "neighbours_at_the_top_Å": "N 2.33, N 2.43, N 2.51, N 2.54, Al 2.76, N 2.79, N 2.87, N 3.05", "next_site_eV": -0.02, "neighbours_there_Å": "N 2.36, N 2.50, N 2.55, N 2.73, N 2.76, N 2.97, N 3.05, Al 3.08", "guest_moves_Å": 0.5, "film's_largest_move_Å": 2.3, "lesser_sites_passed": 1}, {"top_eV": 3.07, "neighbours_at_the_top_Å": "N 2.27, N 2.32, N 2.33, N 2.38, N 2.44", "next_site_eV": 0.48, "neighbours_there_Å": "N 2.26, N 2.29, N 2.34, N 2.46, N 2.46, Al 2.71, N 2.79", "guest_moves_Å": 2.3, "film's_largest_move_Å": 2.3, "lesser_sites_passed": 3}, {"top_eV": 2.35, "neighbours_at_the_top_Å": "N 2.15, N 2.29, N 2.40, N 2.72, N 2.91, N 2.95, N 3.05", "next_site_eV": 1.63, "neighbours_there_Å": "N 2.18, N 2.28, N 2.52, N 2.57, Al 2.62, N 2.71, N 2.71, N 2.74, Al 2.74, Al 2.77", "guest_moves_Å": 3.0, "film's_largest_move_Å": 1.4, "lesser_sites_passed": 1}, {"top_eV": 3.14, "neighbours_at_the_top_Å": "N 2.18, N 2.23, N 2.39, N 2.50, Al 2.52, Al 2.59, Al 2.76, Al 2.77, N 2.87, Al 2.89, N 3.02", "next_site_eV": 1.95, "neighbours_there_Å": "N 2.31, N 2.38, N 2.44, N 2.50, Al 2.72, N 2.95", "guest_moves_Å": 2.5, "film's_largest_move_Å": 1.9, "lesser_sites_passed": 1}, {"top_eV": 3.28, "neighbours_at_the_top_Å": "N 2.18, N 2.19, N 2.45, Al 2.52, N 2.65, N 2.85, Al 2.86", "next_site_eV": 0.85, "neighbours_there_Å": "N 2.29, N 2.46, N 2.62, Al 2.65, N 2.67, N 2.68, Al 2.70, N 2.73, Al 2.92", "guest_moves_Å": 4.8, "film's_largest_move_Å": 1.5, "lesser_sites_passed": 2}, {"top_eV": 3.78, "neighbours_at_the_top_Å": "N 2.15, N 2.17, N 2.31, Al 2.65, N 2.66, N 3.03", "next_site_eV": 1.97, "neighbours_there_Å": "N 2.22, N 2.26, N 2.26, N 2.33, Al 2.62, N 2.72, N 2.84", "guest_moves_Å": 4.0, "film's_largest_move_Å": 2.4, "lesser_sites_passed": 2}], "film's_bonds_changed_at_the_end": {"broken": {"Al–N": 13}, "made": {"Al–N": 14}}, "lasting_change_in_the_film_eV": -0.57}}, "cell 3": {"search": "6 paths that a learned potential proposed, 272 pulls and 9 bands met 104 sites and 30 converged saddles, in 8,326 force calls, of which the last 4,648 gained little or nothing.", "barrier_eV": {"r²SCAN": 4.03, "r²SCAN+rVV10": 4.03, "PBEsol": 3.97, "HSE06": 3.96, "DD-PBE0": 3.95}, "r²SCAN": {"lowest_site": {"film's_bonds_changed": "none", "neighbours_Å": "N 2.26, N 2.31, N 2.48, Al 2.68, N 2.70, N 2.77, N 2.90, Al 3.02", "guest's_Bader_charge_e": 1.44, "cell's_moment_μB": 0, "film's_strain_energy_eV": 1.65, "atoms_within_3.6_Å_of_the_guest_xyz": "N 2.08 -0.12 -0.88; N -1.74 -1.19 -0.94; N -0.87 -1.26 1.95; Al -0.46 2.62 0.30; N -0.31 1.79 2.00; N -1.88 1.85 -0.81; Al -1.58 -2.33 0.59; N 1.01 2.55 -0.95; Al 1.59 1.15 -2.18; Al -1.63 0.36 2.49; Al 1.31 0.95 2.55; Al -2.99 0.36 -0.53; N 2.11 -1.06 1.96; Al -0.59 -0.96 -2.89; Al 0.67 -2.32 1.96; Al 3.04 0.03 0.67; N 0.01 0.78 -3.21; Al 2.33 -1.83 -1.49; N 2.57 1.69 1.45; N -3.18 0.29 1.36; Al -1.32 2.01 -2.63"}, "highest_top": {"distance_from_the_lowest_site_Å": 8.2, "film's_bonds_changed_since_then": {"broken": {"Al–N": 1}, "made": {"Al–N": 1}}, "neighbours_Å": "N 2.08, N 2.18, N 2.19, Al 2.40, Al 2.62, Al 2.68, N 2.70, N 2.75", "guest's_Bader_charge_e": 1.33, "cell's_moment_μB": 0, "film's_strain_energy_eV": 4.25, "atoms_within_3.6_Å_of_the_guest_xyz": "N 0.52 1.30 -1.55; N -0.78 -0.31 2.01; N 1.23 -1.81 -0.14; Al -0.32 -2.18 0.96; Al -1.53 1.38 -1.62; Al -1.66 1.46 1.52; N -1.76 -2.02 -0.30; N -2.55 1.01 -0.03; Al 0.83 2.81 -0.46; Al 2.51 0.64 -1.52; Al 0.73 0.17 3.01; N -0.68 2.94 0.80; Al 2.71 -1.26 0.95; Al 1.32 -2.07 -2.04; Al -3.09 -0.78 0.25; N 2.48 0.16 2.18; Al -1.83 -1.76 -2.33; N -2.25 0.06 -2.69"}, "hops": [{"top_eV": 3.95, "neighbours_at_the_top_Å": "N 2.23, N 2.31, N 2.44, N 2.63, N 2.73, Al 2.76, N 2.77, Al 2.83", "next_site_eV": 2.59, "neighbours_there_Å": "N 2.27, N 2.28, N 2.39, N 2.58, Al 2.61, N 2.66, N 2.73, Al 2.77", "guest_moves_Å": 3.9, "film's_largest_move_Å": 1.6, "lesser_sites_passed": 4}, {"top_eV": 3.64, "neighbours_at_the_top_Å": "N 2.20, N 2.25, N 2.32, N 2.54, N 2.54", "next_site_eV": 2.19, "neighbours_there_Å": "N 2.23, N 2.28, N 2.63, N 2.65, Al 2.68, N 2.75, N 2.76, N 2.78, Al 2.79", "guest_moves_Å": 3.7, "film's_largest_move_Å": 1.4, "lesser_sites_passed": 4}, {"top_eV": 3.62, "neighbours_at_the_top_Å": "N 2.19, N 2.27, N 2.43, Al 2.44, N 2.54, N 2.57, Al 2.62, N 2.67, N 2.85, Al 2.86", "next_site_eV": 1.59, "neighbours_there_Å": "N 2.23, N 2.24, N 2.33, N 2.48, N 2.58, Al 2.69, Al 2.82, N 3.01", "guest_moves_Å": 3.3, "film's_largest_move_Å": 2.1, "lesser_sites_passed": 4}, {"top_eV": 2.44, "neighbours_at_the_top_Å": "N 2.21, N 2.25, N 2.32, N 2.35, N 2.41, Al 2.68, Al 2.70", "next_site_eV": 1.48, "neighbours_there_Å": "N 2.22, N 2.25, N 2.28, N 2.34, Al 2.63, N 2.64", "guest_moves_Å": 2.0, "film's_largest_move_Å": 2.1, "lesser_sites_passed": 4}, {"top_eV": 4.03, "neighbours_at_the_top_Å": "N 2.08, N 2.18, N 2.19, Al 2.40, Al 2.62, Al 2.68, N 2.70, N 2.75", "next_site_eV": 2.2, "neighbours_there_Å": "N 2.18, N 2.20, N 2.31, N 2.31, Al 2.62, N 2.77, N 2.94", "guest_moves_Å": 2.6, "film's_largest_move_Å": 2.1, "lesser_sites_passed": 4}, {"top_eV": 3.69, "neighbours_at_the_top_Å": "N 2.12, N 2.25, N 2.25, Al 2.54, Al 2.62, N 2.67, N 2.69, N 2.85, N 2.96", "next_site_eV": 0.33, "neighbours_there_Å": "N 2.21, N 2.25, N 2.69, N 2.70, N 2.72, Al 2.75, N 2.78, Al 2.94, Al 3.03", "guest_moves_Å": 3.7, "film's_largest_move_Å": 2.3}], "film's_bonds_changed_at_the_end": {"broken": {"Al–N": 3}, "made": {"Al–N": 3}}, "lasting_change_in_the_film_eV": 0.69}}}, "doubts": ["Some of these results are doubtful; see the notes after them."], "notes_on_the_results": {"doubts": ["In cell 1 the guest leaves the film damaged, so a lower way probably exists, which may be a collective one."]}, "run_times": ["further relaxations at one charge, in r²SCAN at the searches' cutoff, in our DFT code, 3 runs (109 atoms): 667 to 776 s each on 8 vCPUs (AMD EPYC, AMD EPYC 9755, Intel Xeon).", "a stretch of the search for hops, in r²SCAN at the searches' cutoff, in our DFT code, 8 runs (109 atoms): 3,069 to 7,373 s each on 16 vCPUs (AMD EPYC, Intel Xeon, Intel Xeon 6975P-C).", "searches for saddles and their ends with a learned potential, and not DFT, 6 runs (109 atoms): 378 to 548 s each on one shared H100.", "saddles from proposed paths, in r²SCAN at the searches' cutoff, in our DFT code, 3 runs (109 atoms): 876 to 3,124 s each on 8 vCPUs (AMD EPYC, Intel Xeon).", "bands that could complete a lower chain, in r²SCAN at the searches' cutoff, in our DFT code (109 atoms): 22 s on one H100.", "single points in r²SCAN, with the search for lower states, in our DFT code, 12 runs (108 to 109 atoms): 72 to 592 s each on 8 vCPUs (AMD EPYC, Intel Xeon).", "single points in r²SCAN, then r²SCAN+rVV10, then PBEsol, with the search for lower states, in our DFT code, 8 runs (109 atoms): 60 to 194 s each on 8 vCPUs (AMD EPYC, Intel Xeon).", "single points in HSE06, then DD-PBE0, with the search for lower states, in our DFT code, 8 runs (109 atoms): 16 to 23 s each on one H100.", "relaxations of the film with the guest taken out, in r²SCAN at the searches' cutoff, in our DFT code, 3 runs (108 atoms): 236 to 559 s each on 4 vCPUs (AMD EPYC 9755, Intel Xeon)."]}